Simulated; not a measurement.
{"material": "amorphous Sb₅₂Te₄₈", "family": "selector and phase-change alloys", "design": {"base": "Sb", "second": "Te", "second_percent": 48, "third": null, "third_percent": 0, "fourth": null, "fourth_percent": 0}, "nominal_atomic_percent": {"Sb": 52.0, "Te": 48.0}, "method": "One cell of this glass, which learned potentials quenched from the melt and DFT then relaxed. One cell's values scatter about the glass's. The melts were cooled under a load, which was chosen to bring six trial glasses near their measured densities. So fast a quench leaves more disorder than a real glass has, and the composition may really crystallise or unmix. VASP then calculated the cells in r²SCAN+rVV10 at one k-point, without spin. A cell counts as relaxed if no force is over 0.15 eV/Å. A learned potential proposes how the ions follow a strain or a field, and directions in which it slides are pinned. That can leave one cell's modulus a fifth too high. The moduli are Voigt's averages, an upper bound. Neighbours are counted within 0.4 Å of the sum of their covalent radii but not across four-membered rings, and their means are over the atoms. The mean bond length averages each kind of bond's median. The formation energy is from the elements' crystals and molecules, whose runs had their own cutoff and k-meshes, with no correction. The electrons' responses are plain r²SCAN's. The spectrum is of independent electrons on a finer mesh, with the empty bands raised by HSE06's shift. Tauc's line is fitted where α is 100,000 to 400,000 per cm. The index is at 1550 nm, from that spectrum alone. The index leaves out the defects' absorption, below the Tauc gap or under 0.25 eV in r²SCAN. A nearly gapless cell's index can be a fifth from the others'.", "check_against_measurements": {"summary": "Against measurements on chalcogenide films and glasses, this method's mean error, and its root-mean-square error in a change, were: density 3% low and 4% (32 cases, and 1 with no value); Young's modulus 14% low and 20% (32 cases); index 7% high and 11% (18 cases); dielectric constant κ 4% high and 24% (8 cases, and 2 with no value); Tauc gap 22% low and 29% (27 cases). Over amorphous materials of all sorts, they were 1% high and 2% for 50 bond lengths, and 1% high and 13% for 53 coordination numbers. Between like materials the Tauc gap did no better than predicting no change. There were too few cases to judge dielectric constant κ. No formation energy or thermal conductivity was compared.", "properties": {"density": {"bar": "met", "least_change_taken_as_resolved": "10%"}, "Young's modulus": {"bar": "missed, with an error in a change of 20%, against a bar of 13% and 44% for predicting no change", "least_change_taken_as_resolved": "22%"}, "refractive index": {"bar": "missed, with an error in a change of 11%, against a bar of 3.5% and 22% for predicting no change", "least_change_taken_as_resolved": "13%"}, "mean bond length": {"bar": "missed, with an error in a change of 2.7% among films, against a bar of 2% and 22% for predicting no change", "least_change_taken_as_resolved": "4%"}, "mean coordination number": {"bar": "missed, with an error in a change of 13% (15% among films), against a bar of 10% and 69% for predicting no change", "least_change_taken_as_resolved": "17%"}}, "failed": {"Tauc gap, between like materials": "an error in a change of 29%, against a bar of 9% and 24% for predicting no change"}}, "atoms_in_the_cell": {"Sb": 52, "Te": 48}, "density_g_per_cm3": 5.942, "youngs_modulus_gpa": 21.984, "mean_coordination": 2.7, "mean_bond_length_angstrom": 2.894, "formation_energy_ev_per_atom": 0.03, "bulk_modulus_gpa": 17.976, "shear_modulus_gpa": 8.48, "failures": [], "structure_from_the_learned_potential": {"cubic_cell_side_angstrom": 14.945, "positions_angstrom": {"Sb": [[1.747, 6.55, 3.308], [8.85, 8.089, 7.959], [11.462, 3.7, 13.994], [8.943, 11.166, 10.636], [1.552, 2.06, 10.125], [14.445, 1.472, 14.126], [5.569, 1.003, 7.751], [2.69, 2.213, 1.945], [7.903, 7.009, 0.915], [1.678, 9.934, 8.784], [3.342, 14.485, 3.006], [4.308, 10.717, 5.997], [4.79, 6.583, 6.481], [14.745, 11.124, 4.231], [13.939, 1.941, 6.226], [6.826, 5.405, 10.455], [1.868, 13.489, 0.718], [11.304, 6.937, 8.876], [0.015, 13.448, 10.894], [14.023, 6.806, 13.884], [4.969, 11.301, 11.363], [0.294, 5.835, 6.97], [2.413, 1.317, 14.03], [11.332, 14.253, 5.088], [11.453, 13.068, 13.345], [14.256, 13.605, 13.7], [10.561, 4.351, 7.903], [7.902, 5.041, 4.377], [10.543, 0.775, 12.683], [8.275, 8.313, 10.863], [5.707, 11.193, 1.735], [13.195, 4.918, 2.636], [14.319, 12.366, 1.575], [10.631, 6.529, 11.697], [11.818, 2.309, 1.812], [5.686, 8.6, 12.188], [2.167, 9.077, 0.665], [12.985, 9.963, 10.262], [8.448, 0.699, 14.686], [3.976, 5.421, 14.672], [7.94, 10.996, 3.695], [7.425, 13.782, 4.278], [6.506, 14.718, 11.164], [2.829, 6.22, 10.177], [8.976, 13.722, 6.68], [3.179, 4.55, 7.809], [8.362, 1.574, 7.154], [0.334, 13.463, 7.713], [5.042, 5.197, 3.835], [11.176, 9.92, 1.685], [13.061, 7.588, 6.084], [7.626, 2.107, 4.396]], "Te": [[0.359, 4.864, 0.678], [13.319, 4.878, 11.929], [6.888, 12.588, 13.022], [5.357, 3.105, 1.395], [10.963, 2.12, 4.685], [13.856, 1.251, 10.766], [9.476, 8.152, 3.093], [2.965, 12.593, 8.514], [0.234, 7.211, 9.58], [3.288, 11.379, 14.426], [6.291, 1.8, 13.052], [14.179, 10.684, 7.365], [7.642, 5.149, 7.196], [6.657, 9.279, 5.644], [11.556, 6.215, 0.468], [5.357, 7.548, 2.055], [12.155, 12.692, 10.485], [10.398, 10.531, 8.272], [14.62, 0.849, 2.013], [2.344, 7.981, 5.801], [9.088, 3.217, 0.932], [2.811, 14.747, 11.322], [4.988, 3.177, 9.646], [0.42, 13.844, 4.868], [12.396, 0.037, 7.662], [4.829, 2.246, 5.271], [11.764, 9.109, 12.679], [11.319, 5.523, 5.271], [9.209, 14.898, 10.327], [9.132, 3.88, 10.776], [14.125, 7.88, 3.39], [10.906, 14.228, 1.445], [1.643, 1.199, 7.348], [4.483, 8.391, 9.396], [5.103, 13.492, 5.801], [6.521, 5.341, 13.356], [2.426, 7.588, 13.216], [2.459, 3.864, 12.801], [6.641, 11.615, 9.089], [14.476, 9.918, 0.126], [3.363, 10.927, 3.333], [7.954, 9.269, 14.208], [13.622, 3.826, 8.303], [11.85, 10.827, 4.313], [9.256, 11.964, 1.026], [5.638, 14.073, 1.428], [0.748, 10.488, 11.435], [0.803, 4.111, 4.418]]}}, "structure_relaxed_by_dft": {"cubic_cell_side_angstrom": 15.155, "positions_angstrom": {"Sb": [[1.841, 6.577, 3.418], [9.133, 8.336, 8.033], [11.887, 3.507, 14.491], [9.124, 11.417, 10.83], [1.292, 2.197, 10.058], [14.908, 1.613, 14.255], [5.702, 1.142, 7.852], [3.241, 2.275, 1.982], [7.921, 7.175, 0.985], [1.628, 10.0, 8.985], [3.404, 14.632, 2.853], [4.269, 10.923, 6.047], [4.88, 6.824, 6.584], [14.971, 11.002, 4.256], [14.155, 1.931, 6.399], [6.744, 5.594, 10.585], [1.822, 13.559, 0.594], [11.467, 7.028, 9.134], [15.144, 13.677, 11.13], [14.008, 6.829, 14.09], [5.103, 11.525, 11.496], [0.362, 5.909, 7.126], [2.651, 1.326, 14.148], [11.424, 14.36, 5.297], [11.633, 13.325, 13.798], [14.5, 13.93, 13.92], [10.574, 4.484, 8.107], [8.016, 5.107, 4.439], [10.628, 0.748, 12.943], [8.367, 8.569, 10.887], [5.805, 11.178, 1.804], [13.596, 4.841, 2.826], [14.574, 12.302, 1.718], [10.496, 6.695, 11.889], [12.45, 2.086, 2.121], [5.829, 8.832, 12.321], [2.177, 9.202, 0.67], [13.109, 10.065, 10.523], [8.318, 0.966, 14.752], [3.852, 5.518, 14.676], [7.986, 11.212, 3.814], [7.364, 13.974, 4.394], [6.71, 14.843, 11.114], [2.884, 6.302, 10.336], [8.956, 14.035, 6.804], [3.285, 4.713, 7.898], [8.448, 1.691, 7.172], [0.254, 13.441, 7.704], [5.16, 5.411, 4.009], [11.239, 10.064, 1.675], [13.286, 7.57, 6.133], [7.555, 2.203, 4.362]], "Te": [[0.452, 4.995, 0.727], [13.08, 4.921, 12.138], [7.041, 12.887, 13.156], [5.949, 2.773, 1.505], [11.116, 1.98, 4.656], [13.966, 1.223, 10.953], [9.61, 8.232, 3.075], [2.861, 12.63, 8.671], [0.232, 7.174, 9.806], [3.321, 11.472, 14.583], [6.319, 1.813, 12.893], [14.33, 10.693, 7.603], [7.849, 5.2, 7.267], [6.731, 9.632, 5.858], [11.785, 6.132, 0.608], [5.386, 7.712, 2.146], [12.303, 12.785, 10.829], [10.594, 10.78, 8.438], [15.115, 1.053, 1.958], [2.421, 8.118, 5.844], [9.202, 3.606, 0.164], [2.705, 0.033, 11.348], [5.045, 3.324, 9.752], [0.257, 13.808, 4.855], [12.528, 0.069, 7.803], [4.874, 2.42, 5.408], [11.853, 9.118, 12.96], [11.648, 5.419, 5.373], [9.452, 0.11, 10.459], [9.049, 4.017, 10.782], [14.398, 7.875, 3.474], [11.017, 14.509, 1.426], [1.576, 1.058, 7.437], [4.441, 8.598, 9.662], [5.015, 13.747, 5.903], [6.454, 5.442, 13.459], [2.551, 7.745, 13.41], [2.544, 3.862, 12.79], [6.809, 11.848, 9.252], [14.702, 10.022, 0.005], [3.427, 11.097, 3.359], [8.078, 9.413, 14.495], [13.929, 3.891, 8.442], [12.06, 10.881, 4.312], [9.377, 12.189, 1.054], [5.772, 14.086, 1.47], [0.694, 10.596, 11.623], [0.86, 4.173, 4.583]]}}, "run_times": ["melt and quench on a learned NEP in LAMMPS, and an anneal on PET-MAD-S 1.6, 6 runs (100 atoms): 1,256 to 1,446 s each on 4 vCPUs (AMD EPYC, Intel Xeon).", "r²SCAN+rVV10 relaxation in VASP, 6 runs (100 atoms): 564 to 2,277 s each on 16 vCPUs (AMD EPYC, Intel Xeon).", "r²SCAN response to a field in VASP, with no result, 3 runs: 102 to 160 s each on 16 vCPUs (AMD EPYC).", "r²SCAN+rVV10 elastic constants in VASP, 5 runs (100 atoms): 1,213 to 2,089 s each on 16 vCPUs (AMD EPYC, Intel Xeon).", "HSE06 levels in VASP, 4 runs (100 atoms): 169 to 195 s each on 16 vCPUs (AMD EPYC, Intel Xeon).", "r²SCAN optical spectrum in VASP, 4 runs (100 atoms): 436 to 1,262 s each on 16 vCPUs (AMD EPYC, Intel Xeon).", "r²SCAN response to a field in VASP (100 atoms): 10,196 s on 16 vCPUs (AMD EPYC).", "r²SCAN+rVV10 elastic constants in VASP, with no result: 1,994 s on 16 vCPUs (AMD EPYC)."]}